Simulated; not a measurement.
{"film": "amorphous In–Sn oxide (In:Sn = 5:1)", "defect": "one added H", "series": "Added H atoms in amorphous In–Sn oxide (In:Sn = 5:1), from site to site", "method": "Plane-wave PAW DFT in our DFT code, at the one k-point (¼, ¼, ¼) and at the film's own fixed lattice. r²SCAN found the structures, with the middle of a smooth cutoff at 330 eV in the searches and then at 540 eV. HSE06, DD-PBE0 and HISS are single points at those structures, at 510 eV. DD-PBE0 has 1/ε∞ = 0.242 of exact exchange, by the film's calculated ε∞, and HISS is a double range-separated hybrid. An even number of electrons was relaxed without spin, and then tested for a lower magnetic state in r²SCAN, but in the hybrids only at saddles with a narrow gap. \"HSE06, relaxed\" is no single point, but has each structure converged again in HSE06. At each charge DFT relaxed starting structures about the site, and for a full shell that stayed there a learned potential proposed more. The lowest form at the site was taken, which needn't be the lowest in the cell. Where hops were searched, it then settled, step by step, into any lower minimum that it reaches with its electrons kept, either over less than 0.2 eV or, if that minimum is no hop away, by a way no higher than its lowest hop. Values are for the settled form unless they say otherwise. H was searched throughout one sphere, of radius 3.5 Å about an O, so its forms lie at different places. At +1 it's a hydroxyl. At −1 it was searched as H⁻ on metal, and separately as a hydroxyl beside two electrons that metals trap within 4.2 Å of the H, and a level takes the lower of those in each method unless it says otherwise. That second search mostly began by drawing two metals together as the O between them made way, or by making room for a lone pair on any Sn, Sb or Ge. It had no learned potential, hops or settling, so how fast its form arises is unknown, and charge 0 wasn't started from it. A formation energy has the Fermi level at the conduction edge, counts O from ½O₂ and H from ½H₂ at rest, and has Kumagai and Oba's correction for a charge's images. A level (q/q′) is the Fermi level at which those charges tie. Levels are counted from the same method's conduction edge in the perfect cell, with its atoms at rest, so a negative one is in the gap and a positive one in the band. That edge is at Γ, from a 2×2×2 mesh. Electrons that spread over more than a quarter of the atoms are the band's, and give no value. Atoms' shares and charges, lengths and harmonic wavenumbers are r²SCAN's. A free energy adds the ideal gas and three modes for each atom that comes or goes, and no other change in the film's vibrations or edges. To see whether the glass itself had relaxed, each full shell's form was undone, with any missing O put back in the best of up to 25 holes. A form one hop away wasn't, and may include such a gain. It's the end of one of the lowest few hops, and others may end lower. A metal counts as bonded to O and to H within 2.65 and 2.45 Å for In and 2.6 and 2.35 Å for Sn. A bond to O is broken or made if it passes that by 0.15 Å on both sides. Coordinates are in Å from the O, the vacant site, the H or the middle of two H.", "film's_making": "The film is modelled by 6 cubic and periodic cells of 155 atoms, with no surface and no hydrogen of their own. They're fully oxidised (In at +3, Sn at +4), so no cation dopes them, and they have no carriers. A learned potential cooled each from a melt, at 30 K/ps from 1,900 to 700 K, at no pressure. Its cations began mixed at random, and cells so small can't show whether they would separate. 3 more of this film's cells were dropped for beginning to crystallise. r²SCAN relaxed the cells to zero pressure, though a cube keeps a shear stress, mostly of 1 to 2 GPa, and aged them: it put a vacancy (neutral, and +2) or a proton at each O, or a hydride beside each metal atom, relaxed, undid that and relaxed again, and kept forms that were over 0.04 eV lower with no O–O or metal–metal bond. A wider search can still find lower ones. A sputtered or ALD film isn't made so, and its structure may differ.", "known_errors": "A random sample of defects was repeated, across some tens of amorphous oxides of In or Sn with various other cations. At the same structures, 34 r²SCAN levels differed in VASP by 0.03 eV, and 70 formation energies by 0.05 (root mean squares; 2 and 4% of the gap). From each method's conduction edge, 136 levels lay on average 0.53 eV higher in r²SCAN than in the RPA with G₀W₀'s edge, and 0.38 higher in HSE06 (20 and 14% of G₀W₀'s gap). DD-PBE0's and HISS's differed from the RPA's by 2 and 4% of it (root mean squares), though their gaps are 19 and 23% wider. None of those was a one-electron level, or that of a hydroxyl's own search. At 16 sites in ten oxides with other cations than In, Ga and Zn, about 50% more starts were added to r²SCAN's search for a hydroxyl at −1. Fourteen kept their energy within 0.05 eV. One came out 0.09 eV higher, and one 0.74 lower, which lowers its level by about a third of r²SCAN's gap. The following tests are of the same methods in amorphous In–Ga–Zn oxides. At 34 sites r²SCAN's search was repeated with twice the effort and another seed. Of their 60 forms, 49 kept their energy within 0.05 eV. Seven came out lower, by up to 0.4 eV (about 30% of r²SCAN's gap), and four higher, by up to 0.75. Forms in five compositions were relaxed again in cells eight times as large, in r²SCAN at the lower cutoff and with no new search. Some bare vacancies then gave their electrons to the band, and fell by 0.4 to 1.5 eV (30% of r²SCAN's gap or more), so the small cell can hold forms that a film wouldn't. They were all three neutral ones whose filled level lay within 0.3 eV of the conduction edge, three of 13 from there to 0.7, and seven of nine at +1 within 0.6, but none of 13 deeper forms. With electrons kept at the defect, 39 levels moved by 0.05 eV (root mean square; 4% of that gap), and 81 formation energies by 0.06, but 20 others, in which more than five atoms move over 0.5 Å, by 0.18 (15%). Those tests were made before the hydroxyl was searched at −1. With about twice the starts its energy stayed within 0.05 eV at 17 of 24 sites, fell at six, by up to 0.3 eV (about 25% of r²SCAN's gap), and rose at one, by 0.4. A site then also starts from the whole cell's other minima, which lowered about one in eight, by a median of 0.3 eV and up to 1.2. Others may be missed by as much. In cells eight times as large, 20 forms with two electrons trapped beside one H were relaxed again too. Five of the nine whose filled level lay over r²SCAN's conduction edge or within 0.3 eV of it gave them to the band, but none of 11 deeper ones. With their electrons kept, their levels moved by 0.05 eV (root mean square; 3% of r²SCAN's gap). With the hydroxyl, 13 r²SCAN levels differed in VASP by 0.02 eV (2% of the gap), and 11 lay on average 0.57 eV over the RPA's, HSE06's 0.36 over, DD-PBE0's 0.04 under and HISS's 0.06 over (19, 12, 1 and 2% of G₀W₀'s gap). The correction for images puts its whole charge at the H, which by a model of two point charges lowers its level by about 0.02 eV.", "lab_check": "Nothing that this method gives for defects in this film has been checked against measurements. Against six measured amorphous oxides with Sn or Mg, HSE06's gaps were on average 31% too narrow, and HISS's and DD-PBE0's 12 and 15% off (root mean squares). What follows is of the same method in oxides of In, Ga and Zn alone. We found no measured thermodynamic level or formation energy of this defect in an amorphous film, so those and their trends with composition are unchecked. r²SCAN and HSE06 make H a shallow donor in crystalline ZnO, In₂O₃ and β-Ga₂O₃, as H or muonium is observed to be, while DD-PBE0 and HISS put its (+1/−1) level 0.3 eV under β-Ga₂O₃'s conduction edge. In dense amorphous InGaZnO₄ each method makes the lowest H⁺ stabler than the lowest H⁻ up to the conduction edge, in all eight cells, and in HSE06 no neutral atom was stable at any of 58 sites, as measured carriers and muons imply. A hydroxyl beside two trapped electrons, which was searched after that check, is stabler than the cell's lowest H⁺ at the edge in one of them in DD-PBE0 and HISS, and in none in r²SCAN or HSE06. With no bar set, H⁻'s filled level there (at the 50 or so sites where it stood out from the valence band) was on average 27% shallower in HSE06 than a measured state that grows with H but may be OH's, and 3 to 6% deeper in HISS and DD-PBE0. Five of hydrogen's harmonic wavenumbers in crystalline ZnO and In₂O₃ were 5.3% from measured ones in r²SCAN (root mean square, with the stretches' anharmonicity taken out), which just misses our bar of 5%. HSE06's gap of amorphous InGaZnO₄ is 21% under measured ones, and DD-PBE0's and HISS's are 8 to 9% over.", "cell": {"atoms": "In50 Sn10 O95", "side_Å": 12.59, "film's_density_g/cm³": 6.92}, "site": "cell 2, site 95, an O that was chosen at random, apart from its cell's others", "cell's_gap_eV": {"r²SCAN": 0.84, "HSE06": 1.75, "DD-PBE0": 2.36, "HISS": 2.68, "HSE06, relaxed": 1.82}, "calculated_static_permittivity_in_the_correction": 17.0, "charges": [{"charge": "+1", "starting_structures": "53, of which 13 went to another place or bonding", "hydrogen_is": "a hydroxyl", "hydrogen": [{"nearest_O_Å": 0.999, "next_O_Å": 1.63, "between_those_O_Å": 2.62, "nearest_O's_metals": "Sn at 2.04 Å (5 O), In at 2.11 Å (6 O)", "Bader_charge_e": 0.64}], "from_the_chosen_site_Å": 0.95, "film's_change": {"furthest_move": "In by 0.85 Å", "move_over_0.5_Å": "1 In, 1 O and 1 Sn", "bonds_broken": "1 In–O and 1 Sn–O", "bonds_made": "1 In–O and 1 Sn–O"}, "atoms_within_3.5_Å_xyz": "H 0.00 0.00 0.00; O 0.35 -0.85 0.38; O -0.66 1.32 -0.68; Sn -0.96 -2.20 1.18; O 2.49 1.02 -0.02; O -2.45 -1.12 0.29; In -0.55 2.41 1.18; In 2.39 -1.18 0.80; In -2.28 -0.30 -1.67; In 1.22 2.17 -1.51; O 0.68 1.41 2.63; O -0.79 -1.61 -2.50; O 1.85 0.39 -2.55; In 1.32 -1.68 -2.48; O -0.17 -1.74 3.01", "H's_wavenumbers_cm⁻¹": [2984, 1119, 850], "formation_energy_eV": {"r²SCAN": -1.63, "HSE06": -1.43, "DD-PBE0": -1.16, "HISS": -0.93, "HSE06, relaxed": -1.38}, "of_which_the_images'_correction_in_r²SCAN_eV": 0.06}, {"charge": "0", "searched_without": "any start from the hydroxyl beside trapped electrons, which with one electron may be a form too, and the lowest", "starting_structures": "2, of which 1 trapped their charge elsewhere in the film and 1 gave electrons to the conduction band", "no_form": "r²SCAN found none here, and the hybrids weren't tried."}, {"charge": "−1", "searched_as": "H⁻ on metal", "starting_structures": "45, of which 6 went to another place or bonding and 13 gave electrons to the conduction band", "hydrogen_is": "H on metal", "hydrogen": [{"nearest_O_Å": 2.666, "its_metals": "Sn at 1.80 Å (5 O), In at 2.40 Å (4 O)", "Bader_charge_e": -0.45}], "from_the_chosen_site_Å": 2.29, "film's_change": {"furthest_move": "O by 1.58 Å", "move_over_0.5_Å": "11 O, 4 In and 1 Sn", "bonds_broken": "8 In–O", "bonds_made": "12 In–O"}, "atoms_within_3.5_Å_xyz": "H 0.00 0.00 0.00; Sn 0.45 -1.66 -0.52; In 0.74 2.28 -0.22; O -0.99 2.31 0.88; O 1.91 -0.87 -1.75; O 2.01 -1.60 0.94; O -1.96 0.05 1.95; O -1.23 -1.79 -1.73; O -0.02 1.03 -2.59; O 2.26 1.43 1.01; O -0.67 -2.77 0.81; O 0.58 -0.13 2.98; In -2.83 1.36 0.46; In -0.90 -1.71 2.70; Sn 2.45 -0.17 2.33; In -0.58 1.63 2.94", "H's_wavenumbers_cm⁻¹": [1554, 740, 676], "highest_filled_Kohn–Sham_level_with_over_8%_on_H,_where_near_or_over_the_valence_edge_eV": {"HSE06": -1.92, "DD-PBE0": -2.53, "HISS": -2.78, "HSE06, relaxed": -1.96}, "formation_energy_eV": {"r²SCAN": 1.2, "HSE06": 0.92, "DD-PBE0": 0.65, "HISS": 0.22, "HSE06, relaxed": 0.89}, "of_which_the_images'_correction_in_r²SCAN_eV": 0.05}, {"charge": "−1", "searched_as": "a hydroxyl beside two trapped electrons", "starting_structures": "111, of which 80 gave electrons to the conduction band, 8 went to another place or bonding and 5 trapped their charge elsewhere in the film", "hydrogen_is": "a hydroxyl", "hydrogen": [{"nearest_O_Å": 1.011, "next_O_Å": 1.63, "between_those_O_Å": 2.62, "nearest_O's_metals": "In at 2.12 Å (6 O), In at 2.14 Å (6 O)", "Bader_charge_e": 0.61}], "trapped_electrons": {"of_the_highest_filled_level": "Sn with 4 O has 20% (and gains 0.97 e), In with 5 O has 6% (and gains 0.20 e)", "closest_of_those_metals": "Sn–In at 3.01 Å, against 3.52 in the perfect film"}, "from_the_chosen_site_Å": 1.94, "film's_change": {"furthest_move": "O by 2.78 Å", "move_over_0.5_Å": "10 O, 1 Sn and 4 In", "bonds_broken": "7 In–O and 4 Sn–O", "bonds_made": "10 In–O and 3 Sn–O"}, "atoms_within_3.5_Å_xyz": "H 0.00 0.00 0.00; O 0.11 0.90 0.45; O -0.21 -1.21 -1.06; In -1.54 1.75 -0.62; In 2.15 1.39 0.19; In 1.79 -1.66 -0.86; O 1.94 0.59 -1.85; O -0.98 -2.12 1.55; O -2.78 -0.17 -0.76; Sn -1.77 -2.26 -0.43; O 2.58 -0.93 1.05; O -1.40 1.06 -2.64; Sn -0.24 -0.60 3.40", "H's_wavenumbers_cm⁻¹": [2829, 1328, 917], "trapped_electrons'_Kohn–Sham_level_eV": {"r²SCAN": -0.48, "HSE06": -1.1, "DD-PBE0": -1.7, "HISS": -1.76}, "formation_energy_eV": {"r²SCAN": 0.93, "HSE06": 0.83, "DD-PBE0": 0.55, "HISS": 0.6}, "of_which_the_images'_correction_in_r²SCAN_eV": 0.1, "relaxed_at_+1,_in_r²SCAN_at_the_lower_cutoff": {"over_the_form_given_at_+1_eV": 1.01, "film's_furthest_atom_from_its_first_place_Å": 2.53}}], "level_(+1/−1)_from_the_conduction_edge_eV": {"r²SCAN": 1.28, "HSE06": 1.13, "DD-PBE0": 0.86, "HISS": 0.58}, "that_level_with_each_form_at_−1_eV": {"searched as H⁻ on metal": {"r²SCAN": 1.41, "HSE06": 1.17, "DD-PBE0": 0.91, "HISS": 0.58, "HSE06, relaxed": 1.14}, "searched as a hydroxyl beside two trapped electrons": {"r²SCAN": 1.28, "HSE06": 1.13, "DD-PBE0": 0.86, "HISS": 0.77}}, "stable_charge_at_the_conduction_edge,_before_any_hop": {"r²SCAN": "+1", "HSE06": "+1", "DD-PBE0": "+1", "HISS": "+1"}, "those_methods_agree_on_it": true, "notes": ["In the first form at −1, the film doesn't go back once the defect is undone, but in r²SCAN stays 0.17 eV over where it began.", "In the second form at −1, relaxing in HSE06 led to another structure, with a move of 0.7 Å, so that has no value.", "In the second form at −1, the film doesn't go back once the defect is undone, but in r²SCAN stays 0.95 eV over where it began."], "note_on_the_runs": "A run of rough relaxations has up to four, with the time of all and the steps of the longest.", "run_times": ["rough r²SCAN relaxations of a search, in our DFT code, 62 runs (155 to 156 atoms): 47 to 1,930 s each on 4 vCPUs (AMD EPYC, AMD EPYC 9755, Intel Xeon).", "relaxations with a learned potential, and not DFT, 2 runs (156 atoms): 6 to 7 s each on one shared H100.", "r²SCAN relaxation and single point, in our DFT code, 7 runs (155 to 156 atoms): 148 to 402 s each on 8 vCPUs (AMD EPYC, AMD EPYC 9755, Intel Xeon).", "single points in HSE06, DD-PBE0, HISS, with the search for lower states, in our DFT code, 4 runs (155 to 156 atoms): 36 to 45 s each on one H100.", "HSE06 relaxation and single point, in our DFT code, 4 runs (155 to 156 atoms): 20 to 41 s each on one H100.", "r²SCAN force constants by finite differences, in our DFT code, 3 runs (156 atoms): 236 to 573 s each on 8 vCPUs (AMD EPYC, AMD EPYC 9755).", "the molecule H₂ in each method, in our DFT code (2 atoms): 97 s on 8 vCPUs (AMD EPYC).", "single points in r²SCAN, HSE06, DD-PBE0, HISS, with the search for lower states, in our DFT code (155 atoms): 3,562 s on 32 vCPUs (AMD EPYC 9755).", "single points in HSE06, with the search for lower states, in our DFT code (155 atoms): 1,175 s on 32 vCPUs (AMD EPYC 9755)."]}